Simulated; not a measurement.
{"formula": "Pd5AgSb", "space_group": "P4/mmm", "property": "electric field gradients and quadrupole couplings", "method": {"name": "r²SCAN", "program": "our DFT code", "known_error": "In our tests on 74 crystals, 83 quadrupole couplings of various elements lay typically 10% from the measured ones, and within 25% four times in five, though small ones can be far off."}, "notes": ["The gradients are for atoms at rest. Vzz is the tensor's principal value of largest size. A coupling is the size of eQVzz/h, for the isotope's tabulated quadrupole moment Q (Stone, IAEA, INDC(NDS)-0833, 2021). A site's number counts its element's sites in the structure's order.", "Spin–orbit coupling is left out, which can move the gradients at and beside Sb. In our tests it moved some heavy elements' by next to nothing, and Bi's in Bi₂Se₃ by over half."], "caution": "Some of these results are doubtful; see the notes after them.", "values": {"sites": {"Pd1": {"Vzz_1e21_V_per_m2": -2.49, "asymmetry": 0.0, "isotope": "105Pd", "quadrupole_coupling_size_MHz": 39.8, "highest_NQR_line_MHz": 11.9}, "Pd2": {"Vzz_1e21_V_per_m2": 4.1, "asymmetry": 0.66, "isotope": "105Pd", "quadrupole_coupling_size_MHz": 65.4, "highest_NQR_line_MHz": 18.3}, "Ag": {"Vzz_1e21_V_per_m2": null}, "Sb": {"Vzz_1e21_V_per_m2": -5.08, "asymmetry": 0.0, "Vzz_axis": "along c", "isotope": "121Sb", "quadrupole_coupling_size_MHz": 66.7, "highest_NQR_line_MHz": 20.0}}}, "structure": {"cell": {"a": 4.028, "c": 7.342}, "sites": [["Pd", "1a", 0, 0, 0], ["Pd", "4i", 0, 0.5, 0.2697], ["Ag", "1c", 0.5, 0.5, 0], ["Sb", "1b", 0, 0, 0.5]], "relaxed_in": "r²SCAN", "starting_structure": "a calculated one from the Alexandria database"}, "ground_state": {"method": "r²SCAN", "program": "our DFT code", "energy_above_hull_meV_per_atom": 45, "magnetic_order": "none"}, "notes_on_the_results": {"notes": ["In 10²¹ V/m², Vzz comes out as +0.06 (asymmetry 0.00) at Ag. That isn't given as a value, since it changes much with the k-points.", "By Löwdin's projections, Sb's p orbital along the axis of Vzz holds 1.10 electrons, and the two across it 1.04 each on average. These counts move charge from anions to cations, so they compare only between sites with like neighbours, and to about 0.03 electron. In our tests an imbalance of under 0.2 electron followed the gradient poorly.", "The gradient at Pd1 and Pd2 is what is left of large parts that cancel. In our repeats of gradients over 0.3 × 10²¹ V/m² that passed our other checks, our DFT code's and VASP's sizes differed by over a quarter at 3 of 36 sites of Pd and 12 of 55 of Pt.", "At Pd1 and Pd2, a coarser mesh of k-points may change the gradient by up to a quarter, or by 0.04 × 10²¹ V/m² where it is small."]}, "run_times": {"this_property": ["Our DFT code, r²SCAN single point with electric field gradients (7 atoms, 3,200 k-points): 14 s on 16 vCPUs (AMD EPYC).", "Our DFT code, r²SCAN single point with electric field gradients (7 atoms, 1,452 k-points): 19 s on 4 vCPUs (AMD EPYC).", "Our DFT code, r²SCAN single point (7 atoms, 720 k-points): 17 s on 4 vCPUs (AMD EPYC).", "Together these used 6.1 vCPU-minutes."]}}